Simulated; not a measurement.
{"fragment": "Cl", "formula": "Cl", "covered_by": "PF3*, 7 in the cell, or 4.4 a nm²", "face": "MnP-type RhSi(011)", "about": "Part of a network of reactions for the thermal atomic layer deposition of RhSi on itself. The slab was cut from the crystal at rev-vdW-DF2's lattice (a = 5.570, b = 3.107, c = 6.393 Å), and is 7.0 Å thick, with its lowest 50% of atoms held and Si outermost. In rev-vdW-DF2 it had the lowest surface energy of 38 endings of 9 low-index faces that aren't polar, each in its smallest cell, at chemical potentials midway between those of the film's equilibria with its two neighbouring solids. In rev-vdW-DF2's tests of this slab with Cl, CO and an adatom, a finer k-mesh than the energies' moved an energy of adsorption by up to 0.02 eV (1.2%), and more held layers by 0.05 eV (3.8%), where the percentages are of those energies' mean size. The film is taken to be this form of the crystal, though it may grow in another, or be amorphous.", "method": "Plane-wave PAW DFT in our DFT code. rev-vdW-DF2 made the structures and vibrations, from starts that learned potentials proposed, and r²SCAN+rVV10, optB88-vdW and RPBE are single points on those structures. optB88-vdW is close kin to rev-vdW-DF2, so their agreement shows little. RPBE has no dispersion, so it binds large fragments too weakly, to the slab and to each other. A star marks what is adsorbed. Energies are electronic, with no zero-point energy unless they say so. PET-MAD ran with D3 dispersion. The slab is Rh48Si48, with its lowest 48 atoms held, in a cell of 1.58 nm² by 22.5 Å, with a dipole correction. Its k-mesh is 2×2 shifted for structures and 2×2 shifted for energies, which are extrapolated from a Gaussian smearing of 0.2 eV. Each energy had a search for lower electronic states. rev-vdW-DF2's also tested for a magnet, and the other methods have spin only where it found one. In a bond or a structure the slab's atoms are marked (s) and the layer's (l), and z is from the slab's highest atom under the layer alone. Atoms count as bonded within 1.22 times the sum of their covalent radii plus 0.1 Å, and hollows of different stacking aren't told apart. Wavenumbers are with the slab held still, so by the reduced mass the stretch of a bond to one of its atoms is too low, by up to about half where that atom is much the lighter. The layer is held still too, so the stretch of a heavy atom's bond to one of its light atoms can be several times too low. The layer's copies are spectators, and whatever the equation names is added to them. Every structure has that same count, which stay whole on the slab but are arranged anew, and its energy is taken against the layer alone, as its own search arranged it, which needn't be the lowest way. What is added can squeeze the spectators into the rest of a small cell, which can cost more than on a wide face at this coverage. Only a metal atom that is added, bare or in a complex, may bond to spectators, and not if one of its ligands is their like. Any other bond to one counts as another species, and so as another step. Whether such a layer would form, or last at a process's temperature, isn't tested here.", "the_layer_alone_in_rev-vdW-DF2": {"copies_by_their_bonds": {"P to 1 Rh": 7}}, "known_errors": ["Against 9 binding energies of H, O and small molecules on Ru, Rh and Ir, derived from measurements, the mean absolute error was 0.33 eV (29% of the mean size) in rev-vdW-DF2, 0.49 (43%) in r²SCAN+rVV10, 0.33 (29%) in optB88-vdW and 0.29 (25%) in RPBE. In rev-vdW-DF2, all of them were too strong. RPBE's error is mostly that of NH₃ and two alkanes, which it binds too weakly or not at all. In rev-vdW-DF2, 7 differences between them of over 0.2 eV (0.61 on average) were 25% off, and 100% had the right sign. So rev-vdW-DF2 missed our pass mark (0.2 eV and 25%, with differences under 50% off and 85% right in sign). Trends between faces are barely tested. No measured case had a halogen, a precursor or a large ligand, or was on Mo or a compound.", "That check is of clean faces. Among spectators only two values were checked, water's binding among O on Ru and CO's barrier to burning among O on Rh (with 0.44 of a layer, against the measured 0.5), and the mean absolute error was 0.18 eV (20% of the mean size) in rev-vdW-DF2, 0.33 (37%) in r²SCAN+rVV10, 0.18 (21%) in optB88-vdW and 0.27 (30%) in RPBE. These are too few for a pass.", "A lower arrangement may exist. A fragment that is no step's reactant has seldom had such a start.", "Of 161 random states and tops on covered faces, a search twice as long from another seed found one lower by over 0.1 eV for 29 (18%), by 1.12 eV at most, and only a higher one for 25. It found one for 1 of the 2 that had none.", "In 14 random cases with no spin in the narrower cells, VASP's r²SCAN+rVV10 gave the saddles' heights over their two ends within 0.008 eV of this program's on average (1.0% of their mean size), and 0.04 eV at worst."], "search": "The learned potential PET-MAD relaxed 60 starts, and then 48 changes to the lowest. Some were set aside, as a spectator broke up (15 starts). Another learned potential relaxed the lowest again. DFT relaxed 5 of the proposed structures.", "reaction": "Cl(g) → Cl*", "its_energy_eV": {"covered": {"rev-vdW-DF2": -3.34, "r²SCAN+rVV10": -3.47, "optB88-vdW": -3.36, "RPBE": -2.67, "range": "0.80 eV, 25% of their mean size (0.13 eV without RPBE)", "signs": "agree"}, "clean": {"rev-vdW-DF2": -3.63, "r²SCAN+rVV10": -3.73, "optB88-vdW": -3.63, "RPBE": -3.3}}, "rise_from_the_clean_face_eV": {"rev-vdW-DF2": 0.29, "r²SCAN+rVV10": 0.26, "optB88-vdW": 0.27, "RPBE": 0.62, "range": "0.36 eV, 100% of their mean size (0.03 eV without RPBE)", "signs": "agree"}, "in_rev-vdW-DF2": {"bonded": "Cl to 1 Si", "bonded_on_the_clean_face": "Cl to 1 Si", "bonds_to_the_slab_Å": {"Cl1–Si(s)": [2.1]}, "bader_charge_e": -0.68, "work_function_eV": {"the_layer_alone": 5.37, "with_it": 5.45}, "to_the_nearest_spectators_Å": ["Cl1–F(l) 2.93", "Cl1–F(l) 3.17", "Cl1–F(l) 3.19"], "structure_Å": "Cl1 0.00 0.00 2.30; Si(s) -0.58 -0.05 0.28; F(l) -2.84 -0.20 2.96; F(l) 0.17 -3.16 2.52; F(l) -1.97 2.44 2.91"}, "run_times": ["a search for a fragment's layers with the learned potential PET-MAD (144 atoms): 4,945 s on 16 vCPUs (AMD EPYC).", "anneals by molecular dynamics, and relaxations with a learned potential, and not DFT (124 atoms): 67 s on one shared H100.", "relaxations with a learned potential, and not DFT, 2 runs (124 to 125 atoms): 1 to 2 s each on one shared H100.", "rev-vdW-DF2 relaxation of a slab in our DFT code, 10 runs (124 to 125 atoms): 93 to 581 s each on 16 vCPUs (AMD EPYC, Intel Xeon).", "rev-vdW-DF2 single point on a slab in our DFT code, with a search for lower electronic states, 4 runs (124 to 125 atoms): 65 to 423 s each on 16 vCPUs (AMD EPYC, Intel Xeon).", "a search for a fragment's poses with the learned potential PET-MAD (97 atoms): 72 s on 16 vCPUs (AMD EPYC).", "a search for a fragment's poses among spectators with the learned potential PET-MAD (125 atoms): 770 s on 16 vCPUs (Intel Xeon).", "r²SCAN+rVV10 single point on a slab in our DFT code, with a search for lower electronic states, 2 runs (124 to 125 atoms): 131 to 152 s each on 16 vCPUs (AMD EPYC, Intel Xeon).", "optB88-vdW single point on a slab in our DFT code, with a search for lower electronic states, 2 runs (124 to 125 atoms): 32 to 39 s each on 16 vCPUs (AMD EPYC).", "RPBE single point on a slab in our DFT code, with a search for lower electronic states, 2 runs (124 to 125 atoms): 31 to 65 s each on 16 vCPUs (AMD EPYC, Intel Xeon).", "rev-vdW-DF2 force constants of an adsorbate by finite differences in our DFT code (125 atoms): 118 s on 16 vCPUs (AMD EPYC)."]}